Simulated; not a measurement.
{"formula": "Co2Fe0.25Hf0.75Al", "space_group": "Fm-3m", "property": "random alloy", "of": {"alloy": "Co2Fe1-xHfxAl", "x": 0.75}, "method": {"name": "r²SCAN on a special quasirandom cell of 64 atoms, at 0 K and without the entropy of mixing", "program": "The DFT code, and icet 4.0 for the arrangement", "known_error": "We have no test on such alloys, and in our tests on eight alloys of two metals, the mixing energy missed the measured or fitted one by 17 meV per atom on average, and by 48 in Cu–Au."}, "notes": ["In our tests on metals, r²SCAN made strong magnets' moments 14% too large on average, and gave moments to many that have no magnetic order, which can also shift a mixing energy.", "The cell holds only 4 Fe atoms, so it is a rough stand-in for a random alloy.", "The distances are means over each shared site's 8 nearest atoms.", "r²SCAN puts the magnetic metals Cr, Fe and Co too low in energy beside many of their compounds, so one that has been made can seem unstable, most of all where that element is among its competing phases. In our tests, the formation energies of CoSb, Co₂P, Zr₂Co, HfCo₂, FeGe, FeSi and Cr₃Si lay about 0.1 to 0.2 eV per atom above measured ones, but those of Pt's alloys with Cr or Fe (CrPt₃, FePt, FePt₃ and Fe₃Pt) lay about as far below."], "caution": "Some of these results are doubtful; see the notes after them.", "values": {"mixing_energy_meV_per_atom": 39.6, "interaction_parameter_eV_per_shared_site": 0.845, "formation_energy_eV_per_atom": -0.474, "net_spin_moment_μB_per_atom": 0.5, "mean_sizes_of_spin_moments_in_atomic_spheres_μB": {"Co": 0.93, "Hf": 0.17, "Fe": 2.98}, "density_g_per_cm3": 9.35, "volume_Å3_per_atom": 13.0, "volume_above_vegards_law_percent": -0.6, "mean_nearest_neighbour_distances_Å": {"Co–Fe": 2.49, "Co–Hf": 2.59}}, "structure": {"cell": {"a": 5.924}, "sites": [["Co", "8c", 0.25, 0.25, 0.25], [{"Fe": 0.25, "Hf": 0.75}, "4a", 0, 0, 0], ["Al", "4b", 0.5, 0.5, 0.5]], "relaxed_in": "r²SCAN", "starting_structure": "one between the relaxed Co2FeAl and Co2HfAl, both begun in the structure of Co2FeAl, which is a calculated one from the Materials Project"}, "ground_state": {"method": "r²SCAN", "program": "dft", "energy_above_hull_meV_per_atom": 40}, "notes_on_the_results": {"notes": ["Those differ slightly, which adds to the error of any difference between the runs, and can by itself fail a check.", "The mixing energy takes the end members on their usual meshes, and would be 40.1 meV per atom with them on the cell's own k-points. In our tests on small cells of metals, the k-points left errors of up to 4 meV per atom in the mixing energy.", "The cell's spins were started in the ferromagnetic order that was found for Co2FeAl. Another cell, which was started in Co2HfAl's order, gave a mixing energy of 63.8 meV per atom, at x = 0.75. No other start was tried, so a lower state may exist, and a real alloy's spins may be disordered. The mixing energy is taken from each end member's own lowest state, which for Co2HfAl is antiferromagnetic.", "The structure is the supercell's average, in Co2FeAl's symmetry, and the atoms lie up to 0.12 Å from its sites. A learned potential took the relaxation's first steps, and DFT finished it.", "The formation energy is relative to ferromagnetic fcc Co (lower in r²SCAN than its usual form), hcp Hf, ferromagnetic bcc Fe and fcc Al."]}, "run_times": {"this_property": ["r²SCAN single point, 7 runs: from 4 s (4 atoms, 1,024 k-points, light settings) to 24 s (8 atoms, 512 k-points, spin-polarised, light settings) on 4 vCPUs (Intel Xeon), summing to 88 s.", "r²SCAN single point (16 atoms, 256 k-points, spin-polarised, light settings): 9 s on 16 vCPUs (Intel Xeon).", "r²SCAN relaxation (4 atoms, 9×9×9 k-mesh, spin-polarised, 7 steps): 15 s on 4 vCPUs (Intel Xeon).", "r²SCAN relaxation, 3 runs (spin-polarised): from 6 s (4 atoms, 17×17×17 k-mesh, 5 steps) to 11 s (8 atoms, 392 k-points, 7 steps) on 16 vCPUs (Intel Xeon), summing to 25 s.", "r²SCAN single point, 4 runs (spin-polarised, light settings): from 7 s (4 atoms, 1,024 k-points) to 5.5 min (8 atoms, 512 k-points) on 4 vCPUs, summing to 6.2 min.", "r²SCAN single point with band energies, 2 runs (4 atoms, 17×17×17 k-mesh, spin-polarised): 11 s (bands at 5 k-points) and 19 s (bands at 145 k-points) on 4 vCPUs (Intel Xeon).", "The learned potential PET-OMat, first guess at the structure, which DFT may not use (4 atoms): 10 s on 4 vCPUs (AMD EPYC).", "r²SCAN single point, 12 runs: from 5 s (4 atoms, 9×9×9 k-mesh, light settings) to 44 s (8 atoms, 1,000 k-points, spin-polarised) on 4 vCPUs (AMD EPYC), summing to 3.0 min.", "r²SCAN single point, 2 runs (64 atoms, 5×5×5 k-mesh, spin-polarised): 8.8 to 10 min each on 16 vCPUs (AMD EPYC).", "r²SCAN relaxation (4 atoms, 9×9×9 k-mesh, spin-polarised, 5 steps): 11 s on 4 vCPUs (AMD EPYC).", "r²SCAN relaxation, 4 runs (spin-polarised): from 5 s (4 atoms, 16×16×16 k-mesh, 2 steps) to 14 min (64 atoms, 4×4×4 k-mesh, 5 steps) on 16 vCPUs (AMD EPYC), summing to 25 min.", "r²SCAN single point with band energies (8 atoms, 768 k-points, bands at 207 k-points, spin-polarised): 13 s on 16 vCPUs (AMD EPYC).", "The learned potential PET-OMat, relaxations of the shaken end members, with the choice of their supercell, 2 runs (64 atoms): 16 to 17 s each on 4 vCPUs (AMD EPYC).", "icet and the learned potential PET-OMat, search for a special quasirandom structure, and its relaxation to start DFT from, 2 runs (64 atoms): 21 to 24 s each on 4 vCPUs (AMD EPYC).", "Together these used 13 vCPU-hours.", "Its runs, timed or not, include those on its pure end members."]}}